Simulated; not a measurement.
{"formula": "Nb4VO12", "space_group": "P1", "property": "refractive index and optical absorption", "method": {"name": "r²SCAN+U by independent particles, moved to HSE06's gap, without excitons, local fields, phonons or spin–orbit coupling", "program": "dft", "known_error": "We have no test on magnets, and in our tests on 54 other crystals with direct gaps over 1.2 eV, it missed the refractive index measured below the gap by 3% on average."}, "notes": ["In a magnet one shift for all transitions is crude, and those within an ion's own shell, which colour many such crystals, are missing.", "The onsets share the error of HSE06's gap. In our tests on seven magnetic oxides of Ti or V, HSE06's gap was 0.9 to 2.2 eV wider than the measured one.", "Coordinates of k are in the reciprocal axes of the conventional cell.", "The remaining notes are on the crystal's structure and ground state.", "r²SCAN+U can choose the wrong magnetic order, or give one to a crystal that really has none.", "A U can give moments to a compound with one d electron that really has none, as it does the metal SrVO₃, and VO₂, whose ions really pair."], "caution": "The crystal's structure or ground state is in some doubt; see the notes after the results.", "values": {"refractive_index_at_long_wavelengths": 2.22, "electronic_permittivity": 4.92, "refractive_index_at_589_nm": 2.29, "refractive_index_at_589_nm_by_polarisation": {"along c": 2.23, "at 29° from b": 2.29, "at 28° from a": 2.36}, "birefringence_at_long_wavelengths": 0.12, "birefringence_at_589_nm": 0.133, "abbe_number": 22, "onset_of_direct_absorption_at_1_per_μm_eV": 3.19, "onset_above_band_gap_eV": 0.13, "onset_of_direct_absorption_at_10_per_μm_eV": 4.59, "direct_absorption_at_589_nm_per_μm": 0, "efficiency_of_an_ideal_solar_cell_0.5_μm_thick_by_direct_absorption_percent": 1.9}, "structure": {"cell": {"a": 5.077, "b": 5.553, "c": 7.65, "alpha": 84.78, "beta": 89.57, "gamma": 89.77}, "sites": [["Nb", "1a", 0, 0, 0], ["Nb", "1a", 0.0281, 0.0197, 0.4678], ["Nb", "1a", 0.4912, 0.4861, -0.0023], ["Nb", "1a", 0.527, 0.4879, 0.4773], ["V", "1a", 0.5348, 0.8896, 0.6993], ["O", "1a", 0.1333, 0.0171, 0.2374], ["O", "1a", 0.199, 0.332, 0.9365], ["O", "1a", 0.2557, 0.7513, 0.5562], ["O", "1a", 0.3251, 0.8538, 0.9037], ["O", "1a", 0.3516, 0.195, 0.5736], ["O", "1a", 0.4026, 0.5247, 0.2507], ["O", "1a", 0.6138, 0.5598, 0.7466], ["O", "1a", 0.7076, 0.2201, 0.0409], ["O", "1a", 0.7238, 0.8267, 0.4611], ["O", "1a", 0.8135, 0.7272, 0.0452], ["O", "1a", 0.8427, 0.0223, 0.7367], ["O", "1a", 0.8497, 0.338, 0.4424]], "relaxed_in": "r²SCAN+U (U = 1 eV on V)", "starting_structure": "a calculated one from the Materials Project"}, "ground_state": {"method": "r²SCAN+U", "program": "dft", "energy_above_hull_meV_per_atom": 49, "magnetic_order": "ferromagnetic", "kind_of_order_is_decided_in_this_method": false}, "notes_on_the_results": {"notes": ["Every transition is moved up by 1.47 eV, which makes the least direct gap 3.10 eV, as in HSE06. The band gap in HSE06 is 3.06 eV, and without phonons nothing is absorbed between the two.", "The transition across r²SCAN+U's least direct gap, at the zone-boundary point k = (0, 0, 0.5), is weak: its Kane energy 2|p|²/m is 0.03 eV, as a mean over polarisations. The first transition at that point whose mean Kane energy is 1 eV or more lies 2.71 eV higher.", "Some polarisation reaches 1 per μm at 3.11 eV, and at 3.23 eV all of them do, a spread of 0.12 eV. The first polarisation lies at 34° from a and the last at 36° from c, 75° apart.", "Up to 10 eV, the mean ε₂, smoothed, has a peak of 8.2 at 6.6 eV.", "Sunlight (AM1.5G) offers 1.5 mA/cm² above the band gap of 3.06 eV, of which a film 500 nm thick on a mirror, with no reflection at its front, absorbs 0.8. With only the radiative loss of a perfect absorber with that gap, a film's efficiency would be 1.9%.", "The remaining notes are on the crystal's structure and ground state.", "The magnetic order is undecided, since the lowest states are too close to rank with confidence.", "The gap depends on the order: in r²SCAN+U and on the same k-points, another state, with opposed spins and no net moment, has a gap that is 0.07 eV wider."]}, "run_times": {"this_property": ["HSE06 single point with band energies (17 atoms, 32 k-points, bands at 1 k-point, spin-polarised): 42 s on 16 vCPUs (AMD EPYC).", "r²SCAN+U single point with independent-particle optics, 2 runs (17 atoms, 196 k-points, spin-polarised): 80 s (1 k-point for the optics, 49 empty bands) and 10 min (73 empty bands) on 16 vCPUs (AMD EPYC).", "Together these used 3.3 vCPU-hours."]}}